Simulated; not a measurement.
{"formula": "LiTlThCl6", "space_group": "P-31c", "property": "relaxed structure and formation energy", "method": {"name": "r²SCAN+rVV10", "program": "our DFT code"}, "notes": ["A learned potential took the relaxation's first steps, and DFT finished it. No distortion of lower symmetry was looked for, except any that an order of spins or orbitals brings, so the crystal may be unstable against one.", "The values with spin–orbit coupling rest on a further run, with no atom moved. All the others leave it out. In our tests on ThN and ThTe, the coupling raised the formation energy by 0.01 eV per atom in our DFT code, but by 0.06 and 0.03 in VASP.", "The hull is built from a list of measured and predicted phases of these elements, in the same method. Most of those were relaxed by a learned potential and then loosely by DFT, which in a few left the potential's cell as it was.", "In our tests the cohesive energies of Th to Cm missed by up to 1 eV per atom.", "Without spin–orbit coupling, which lowers free atoms of Tl, Pb, Bi and Po, the cohesive energy is too high.", "The formation energy is relative to bcc Li, hcp Tl, fcc Th and Cl₂ molecules.", "Our list of phases has no other structure of this formula, so none was compared.", "Thorium has no stable isotope, so this crystal is radioactive.", "Without spin–orbit coupling, the gap in r²SCAN+rVV10 of a halide of Tl or Pb is typically about 10% too narrow.", "With spin–orbit coupling a gap in r²SCAN+rVV10 is usually too narrow, so it needn't be nearer the real one than the gap without."], "values": {"formation_energy_eV_per_atom": -2.141, "energy_above_hull_meV_per_atom": 64, "cohesive_energy_eV_per_atom": 4.16, "band_gap_eV": 4.26, "gap_is_direct": true, "least_direct_gap_eV": 4.26, "density_g_per_cm3": 3.99, "volume_Å3_per_atom": 30.32, "magnetic_order": "none", "formation_energy_with_spin_orbit_eV_per_atom": -2.12, "band_gap_with_spin_orbit_eV": 4.11, "least_direct_gap_with_spin_orbit_eV": 4.11, "dimensions_of_bonding": 3, "is_polar": false, "nearest_neighbours_Å": {"Li–Cl": 2.58, "Th–Cl": 2.69, "Tl–Cl": 3.15}, "neighbours": {"Li": "6 Cl at 2.58 Å [LiCl₆ octahedron, angles 85 to 97°]", "Tl": "6 Cl at 3.15 Å [TlCl₆ octahedron]", "Th": "6 Cl at 2.69 Å [ThCl₆ octahedron, angles 81 to 97°]", "Cl": "1 Li at 2.58 Å, 1 Th at 2.69 Å and 1 Tl at 3.15 Å"}, "shortest_distances_of_other_pairs_Å": {"Li–Th": 3.94}, "lowest_mixture_of_other_formulas": [{"formula": "Tl2ThCl6", "space_group": "C2/c", "share_of_atoms": 0.5, "formation_energy_eV_per_atom": -2.025, "structure_is_by_analogy": true}, {"formula": "ThCl4", "space_group": "I4_1/a", "share_of_atoms": 0.278, "formation_energy_eV_per_atom": -2.589, "structure_is_from": "the Materials Project"}, {"formula": "LiCl", "space_group": "Fm-3m", "share_of_atoms": 0.222, "formation_energy_eV_per_atom": -2.126, "structure_is_from": "the Materials Project"}], "energy_above_that_mixture_meV_per_atom": 64}, "structure": {"cell": {"a": 6.832, "c": 13.502}, "sites": [["Li", "2c", "1/3", "2/3", 0.25], ["Tl", "2b", 0, 0, 0], ["Th", "2d", "2/3", "1/3", 0.25], ["Cl", "12i", 0.0123, 0.3782, 0.1378]], "relaxed_in": "r²SCAN+rVV10", "before_relaxation": {"source": "a calculated one from the Alexandria database", "space_group": "P-31c", "cell": {"a": 6.931, "c": 14.198}, "sites": [["Li", "2c", "1/3", "2/3", 0.25], ["Tl", "2b", 0, 0, 0], ["Th", "2d", "2/3", "1/3", 0.25], ["Cl", "12i", 0.0068, 0.3728, 0.1432]]}}, "notes_on_the_results": {"notes": ["Through its 6 Cl, Li shares edges with 3 Th, and corners with 6 Tl. Through its 6 Cl, Tl shares corners with 6 Li and 6 Th. Through its 6 Cl, Th shares edges with 3 Li, and corners with 6 Tl.", "No moments survive from a start with parallel spins.", "The band gap is direct, at Γ."], "on_the_method": {"known_error": "On compounds with a large volume per atom in our tests, it missed measured formation enthalpies by 0.06 eV per atom and volumes by 1.7% on average. Its competing phases and elements may have used any of our builds. Put on one zero, their energies agreed within 0.13 meV per atom in nine of ten, but about one magnetic run in fifty ended in another state."}}, "run_times": {"relaxation_and_ground_state": ["The learned potential PET-MAD, first guess at the structure, which DFT may not use (18 atoms): 16 s on 4 vCPUs (Intel Xeon).", "Our DFT code, r²SCAN+rVV10 single point (18 atoms, 32 k-points, spin-polarised): 9 s on 16 vCPUs (Intel Xeon).", "Our DFT code, r²SCAN+rVV10 single point (18 atoms, 12 k-points): 7 s on 4 vCPUs (AMD EPYC).", "Our DFT code, r²SCAN+rVV10 relaxation, 2 runs (18 atoms): 9 s (75 k-points, 2 steps) and 10 s (32 k-points, 8 steps) on 16 vCPUs.", "Our DFT code, r²SCAN+rVV10 single point with band energies (18 atoms, 32 k-points, bands at 28 k-points): 9 s on 16 vCPUs (Intel Xeon).", "Our DFT code, r²SCAN+rVV10 single point with band energies (18 atoms, 32 k-points, bands at 3 k-points): 16 s on 4 vCPUs (Intel Xeon).", "Our DFT code, r²SCAN+rVV10+SOC single point with band energies, 2 runs (18 atoms, 12 k-points): 8 s (bands at 7 k-points) and 18 s (with a search for the band edges over many further k-points) on 16 vCPUs (AMD EPYC).", "Together these used 19 vCPU-minutes."]}}